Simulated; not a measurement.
{"formula": "YbRhCu", "space_group": "Imma", "property": "Bader charges", "method": {"name": "r²SCAN, with Bader's analysis of the density", "program": "our DFT code", "known_error": "In our tests on over 100 crystals, our DFT code's and VASP's mean charges of an element differed by 0.01 e in the median, and by about 0.3 e at most, in perchlorates, where our DFT code's match a calculation with all the electrons."}, "notes": ["A Bader charge is not an oxidation state: in a salt it's usually smaller, and in an alloy it also counts how the atoms share the space.", "Our own script averages the atoms' charges, and gives any maximum of the density on a bond between two like atoms of a non-metal or metalloid to those atoms.", "Electrons between the atoms, as in an electride, count as an atom's unless the density has a maximum there.", "The values leave out spin–orbit coupling.", "The remaining notes are on the crystal's structure and ground state.", "r²SCAN binds trivalent Yb too weakly, by about 0.6 eV for each Yb atom beyond its usual error, and divalent YbCl₂ by 0.4, in our tests against measurement. It also puts Yb's filled 4f levels too high, which narrows the gap of a compound of divalent Yb or closes it."], "caution": "The crystal's structure or ground state is in some doubt; see the notes after the results.", "values": {"mean_charges_e": {"Yb": 1.33, "Rh": -1.01, "Cu": -0.31}, "mean_basin_volumes_Å3": {"Yb": 15.1, "Rh": 20.1, "Cu": 14.5}}, "structure": {"cell": {"a": 4.957, "b": 5.445, "c": 7.373}, "sites": [["Yb", "4e", 0, 0.25, 0.6239], ["Rh", "4a", 0, 0, 0], ["Cu", "4c", 0.25, 0.25, 0.25]], "relaxed_in": "r²SCAN", "starting_structure": "a guess, made by putting other elements into another crystal's structure, and relaxing or resizing it with learned potentials"}, "ground_state": {"method": "r²SCAN", "program": "our DFT code", "energy_above_hull_meV_per_atom": 0, "magnetic_order": "antiferromagnetic", "kind_of_order_is_decided_in_this_method": false}, "notes_on_the_results": {"notes": ["The remaining notes are on the crystal's structure and ground state.", "The magnetic order is undecided, since the lowest states are too close to rank with confidence. DFT often gives a metal weak moments that the real one lacks, so this one's may not be real.", "Spin–orbit coupling takes the ground state's density of states at the Fermi level from 1.63 to 2.26 per eV per atom. So large a change may come from a sharp peak, and is then unreliable.", "Spin–orbit coupling takes the ground state's largest spin moment from 0.32 to 0.20 μB."]}, "run_times": {"this_property": ["Our DFT code, r²SCAN single point with Bader charges (12 atoms, 504 k-points, spin-polarised): 53 s on 16 vCPUs (AMD EPYC)."]}}